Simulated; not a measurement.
{"material": "amorphous ZrO₂ on 3C-SiC", "family": "amorphous insulators on silicon, germanium and other cubic channels", "design": {"channel": "3C-SiC", "host": "Zr", "guest": "Zr", "share": 0.1, "nitrogen": 0}, "what": "one periodic stack of amorphous ZrO₂ and 3C-SiC(001), with two interfaces", "formula": "Zr26C60O72Si70", "method": "A stack is periodic, with two abrupt interfaces on 3C-SiC(001), and has no native oxide, interlayer, hydrogen or fixed charge. Both of the channel's faces end in Si. The insulator has just enough extra anions to take the electrons of the faces' cut bonds. The insulator was melted and quenched between the faces by the learned potential PET-MAD, with every mass set to 25 u, under restraints that keep the channel whole, its back bonds free of anions, the anions apart and the film unpolarised. Then r²SCAN relaxed it for up to about eight steps at one k-point, with the channel's inner planes held, and lined up the two sides by the potentials at their atoms. The insulator's edges are medians over 6 cells of the glass alone, which PET-MAD quenched and r²SCAN relaxed. They are from PBE0 with 1/ε∞ of exact exchange, in one snapshot of PET-MAD's zero-point and 300 K vibrations. The channel's edges are HSE06's at r²SCAN's lattice, with the valence edge raised as spin–orbit coupling raises r²SCAN's. The code is our DFT code, but for the channel's lattice and spin–orbit shift and the glass's ε∞, which are VASP's.", "check_against_measurements": {"summary": "This method failed its check, against internal photoemission from one group on 12 channels and photoemission from seven groups on silicon. Between channels, a change in the insulator's conduction edge over the channel's valence edge was 0.68 eV off (root mean square), where 0.5 was allowed and predicting no change gives 0.70. A change of insulator was 0.69 eV off for electrons, against 0.64, and 0.87 for holes, against 0.92. Without silica, both were about twice as far off as predicting no change. Against internal photoemission, the conduction edges of insulators other than silica lay 0.5 eV too low on silicon, on average, and 0.5 eV too high on germanium. Barriers for holes were 0.7 eV too high on average, and Al₂O₃'s and HfO₂'s on silicon 0.9 to 2.3 eV too high. Nine of the alloy channels weren't compared, SiGe among them. The channel's gap, which the barrier for electrons subtracts, is unchecked, as are the density, the permittivity and the bonds.", "properties": {}}, "caveats": ["The potential feels no long-range field, and it sets where the ions near the interface end up, and so the interface's dipole. Melting eight pairs again in r²SCAN moved their mean barriers by up to 0.7 eV, and the standard errors leave that out.", "A stack has a gap if r²SCAN gives it over 0.3 eV at its one k-point. The others are averaged in, and the mean is unsound if they are the majority.", "By our own rule, a cell is partly crystallised if its cations' strongest Bragg peak is over half a perfect crystal's. Glassy ones have 0.15 to 0.4 of it, and some lie between.", "The hybrid's gaps of these glasses can miss those of real films by about 2 eV either way. Silica's is 9.9 eV against a measured 8.9 (Afanas'ev and Stesmans, 2000)."], "this_stack": {"electron_barrier_ev": 2.327, "hole_barrier_ev": 0.9, "r2scan_gap_at_one_k_point_ev": 2.59}, "mean_of_all_stacks": {"electron_barrier_ev": 1.965, "hole_barrier_ev": 1.262, "percent_with_a_gap": 100.0}, "partly_crystallised": false, "strongest_bragg_peak_of_the_cations": 0.426, "mean_atom_of_the_channel_faces": {"bonds_to_insulator_anions": 2.0, "bonds_to_insulator_cations": 0.0, "bonds_along_the_face": 0.0, "share_with_under_four_bonds": 0.0}, "largest_force_left_ev_angstrom": 0.065, "quench_ps": 14.4, "structure_from_learned_potential": {"lattice_angstrom": [[8.708, 4.354, 0.0], [-4.354, 8.708, 0.0], [0.0, 0.0, 29.416]], "sites_fractional": [["Si", 0.0313, 0.0161, 0.4523], ["Si", 0.3233, 0.108, 0.4388], ["Si", 0.1915, 0.3991, 0.4408], ["Si", 0.4746, 0.4911, 0.4386], ["Si", 0.4038, 0.8015, 0.4385], ["Si", 0.6844, 0.8939, 0.4432], ["Si", 0.6077, 0.2027, 0.4406], ["Si", 0.8996, 0.3021, 0.4425], ["Si", 0.7608, 0.5957, 0.4496], ["Si", 0.1245, 0.7033, 0.4451], ["C", 0.2521, 0.2524, 0.405], ["C", 0.3567, 0.953, 0.404], ["C", 0.446, 0.6477, 0.404], ["C", 0.5471, 0.3485, 0.4045], ["C", 0.6525, 0.0482, 0.4065], ["C", 0.7419, 0.7445, 0.4086], ["C", 0.8445, 0.4572, 0.4104], ["C", 0.9555, 0.148, 0.4098], ["C", 0.0529, 0.8549, 0.4127], ["C", 0.1494, 0.5525, 0.4058], ["Si", 0.1007, 0.1992, 0.3698], ["Si", 0.1999, 0.902, 0.3703], ["Si", 0.2966, 0.5993, 0.368], ["Si", 0.3995, 0.2999, 0.3678], ["Si", 0.5045, 0.0011, 0.3681], ["Si", 0.5984, 0.6977, 0.3687], ["Si", 0.6992, 0.4019, 0.3698], ["Si", 0.8048, 0.0974, 0.3709], ["Si", 0.8999, 0.8, 0.3732], ["Si", 0.9963, 0.5041, 0.371], ["C", 0.15, 0.05, 0.333], ["C", 0.45, 0.15, 0.333], ["C", 0.35, 0.45, 0.333], ["C", 0.65, 0.55, 0.333], ["C", 0.55, 0.85, 0.333], ["C", 0.85, 0.95, 0.333], ["C", 0.75, 0.25, 0.333], ["C", 0.05, 0.35, 0.333], ["C", 0.95, 0.65, 0.333], ["C", 0.25, 0.75, 0.333], ["Si", 0.0, 0.0, 0.296], ["Si", 0.3, 0.1, 0.296], ["Si", 0.2, 0.4, 0.296], ["Si", 0.5, 0.5, 0.296], ["Si", 0.4, 0.8, 0.296], ["Si", 0.7, 0.9, 0.296], ["Si", 0.6, 0.2, 0.296], ["Si", 0.9, 0.3, 0.296], ["Si", 0.8, 0.6, 0.296], ["Si", 0.1, 0.7, 0.296], ["C", 0.25, 0.25, 0.259], ["C", 0.35, 0.95, 0.259], ["C", 0.45, 0.65, 0.259], ["C", 0.55, 0.35, 0.259], ["C", 0.65, 0.05, 0.259], ["C", 0.75, 0.75, 0.259], ["C", 0.85, 0.45, 0.259], ["C", 0.95, 0.15, 0.259], ["C", 0.05, 0.85, 0.259], ["C", 0.15, 0.55, 0.259], ["Si", 0.1, 0.2, 0.222], ["Si", 0.2, 0.9, 0.222], ["Si", 0.3, 0.6, 0.222], ["Si", 0.4, 0.3, 0.222], ["Si", 0.5, 1.0, 0.222], ["Si", 0.6, 0.7, 0.222], ["Si", 0.7, 0.4, 0.222], ["Si", 0.8, 0.1, 0.222], ["Si", 0.9, 0.8, 0.222], ["Si", 1.0, 0.5, 0.222], ["C", 0.15, 0.05, 0.185], ["C", 0.45, 0.15, 0.185], ["C", 0.35, 0.45, 0.185], ["C", 0.65, 0.55, 0.185], ["C", 0.55, 0.85, 0.185], ["C", 0.85, 0.95, 0.185], ["C", 0.75, 0.25, 0.185], ["C", 0.05, 0.35, 0.185], ["C", 0.95, 0.65, 0.185], ["C", 0.25, 0.75, 0.185], ["Si", 0.0, 0.0, 0.148], ["Si", 0.3, 0.1, 0.148], ["Si", 0.2, 0.4, 0.148], ["Si", 0.5, 0.5, 0.148], ["Si", 0.4, 0.8, 0.148], ["Si", 0.7, 0.9, 0.148], ["Si", 0.6, 0.2, 0.148], ["Si", 0.9, 0.3, 0.148], ["Si", 0.8, 0.6, 0.148], ["Si", 0.1, 0.7, 0.148], ["C", 0.25, 0.25, 0.111], ["C", 0.35, 0.95, 0.111], ["C", 0.45, 0.65, 0.111], ["C", 0.55, 0.35, 0.111], ["C", 0.65, 0.05, 0.111], ["C", 0.75, 0.75, 0.111], ["C", 0.85, 0.45, 0.111], ["C", 0.95, 0.15, 0.111], ["C", 0.05, 0.85, 0.111], ["C", 0.15, 0.55, 0.111], ["Si", 0.1004, 0.2021, 0.0742], ["Si", 0.201, 0.8955, 0.0751], ["Si", 0.2972, 0.5952, 0.0727], ["Si", 0.4004, 0.2988, 0.0744], ["Si", 0.4993, 0.0012, 0.0752], ["Si", 0.5998, 0.7019, 0.0737], ["Si", 0.7027, 0.4052, 0.0722], ["Si", 0.7976, 0.1074, 0.0757], ["Si", 0.8981, 0.8006, 0.074], ["Si", 0.9988, 0.4993, 0.07], ["C", 0.1544, 0.0471, 0.0405], ["C", 0.4515, 0.1485, 0.0378], ["C", 0.3492, 0.4438, 0.036], ["C", 0.6516, 0.5574, 0.0334], ["C", 0.5466, 0.8539, 0.0379], ["C", 0.845, 0.9575, 0.041], ["C", 0.7516, 0.2537, 0.0359], ["C", 0.0496, 0.3458, 0.0315], ["C", 0.9453, 0.654, 0.0311], ["C", 0.2459, 0.7456, 0.0347], ["Si", 0.9979, 0.0079, 0.0093], ["Si", 0.3053, 0.0831, 0.0028], ["Si", 0.2138, 0.3674, 0.996], ["Si", 0.4974, 0.5008, 0.0], ["Si", 0.4013, 0.7952, 0.001], ["Si", 0.6922, 0.9255, 0.0039], ["Si", 0.5973, 0.2092, 0.0012], ["Si", 0.8992, 0.2772, 0.9936], ["Si", 0.7837, 0.64, 0.9925], ["Si", 0.0923, 0.7197, 0.9956], ["O", 0.9508, 0.5082, 0.7304], ["O", 0.3443, 0.8002, 0.6298], ["Zr", 0.9413, 0.7411, 0.7146], ["O", 0.3348, 0.4474, 0.4676], ["O", 0.5338, 0.0187, 0.6201], ["O", 0.1399, 0.6016, 0.5827], ["O", 0.0581, 0.199, 0.812], ["O", 0.1652, 0.0119, 0.8893], ["O", 0.1093, 0.6576, 0.6744], ["Zr", 0.6153, 0.0974, 0.6784], ["Zr", 0.6148, 0.5688, 0.5497], ["Zr", 0.2195, 0.1558, 0.8451], ["O", 0.2054, 0.4614, 0.9529], ["O", 0.7905, 0.5864, 0.8288], ["Zr", 0.3063, 0.4719, 0.5804], ["O", 0.6365, 0.7842, 0.5744], ["O", 0.7507, 0.2554, 0.467], ["O", 0.7566, 0.7013, 0.7485], ["Zr", 0.9999, 0.1163, 0.6563], ["O", 0.194, 0.0625, 0.4699], ["O", 0.1117, 0.731, 0.8588], ["Zr", 0.7612, 0.4797, 0.7668], ["O", 0.5463, 0.3535, 0.9741], ["O", 0.4673, 0.2453, 0.6963], ["Zr", 0.9626, 0.6184, 0.549], ["O", 0.3248, 0.5942, 0.8401], ["O", 0.821, 0.4833, 0.5719], ["O", 0.9357, 0.8009, 0.5767], ["O", 0.6825, 0.4271, 0.7006], ["Zr", 0.1187, 0.4583, 0.692], ["O", 0.2772, 0.3443, 0.871], ["O", 0.3839, 0.2326, 0.8005], ["O", 0.9941, 0.0403, 0.507], ["O", 0.2096, 0.2985, 0.5613], ["O", 0.6006, 0.8444, 0.8081], ["O", 0.1048, 0.6815, 0.9418], ["Zr", 0.4147, 0.8625, 0.5725], ["O", 0.7963, 0.284, 0.7815], ["O", 0.0405, 0.6427, 0.4864], ["O", 0.9586, 0.1285, 0.9747], ["O", 0.1757, 0.0439, 0.6246], ["O", 0.2586, 0.2162, 0.9734], ["Zr", 0.2322, 0.7855, 0.8022], ["O", 0.2565, 0.9969, 0.7939], ["O", 0.363, 0.7334, 0.7559], ["O", 0.8051, 0.9187, 0.4782], ["O", 0.8428, 0.333, 0.9464], ["O", 0.0685, 0.7477, 0.7665], ["O", 0.3123, 0.4587, 0.6474], ["Zr", 0.8004, 0.4538, 0.8911], ["Zr", 0.5417, 0.1835, 0.5735], ["O", 0.1081, 0.1614, 0.7174], ["O", 0.9943, 0.9011, 0.67], ["Zr", 0.4415, 0.4227, 0.8314], ["O", 0.6089, 0.4045, 0.8672], ["O", 0.6701, 0.2504, 0.6259], ["Zr", 0.1646, 0.0937, 0.557], ["O", 0.2701, 0.7575, 0.4674], ["Zr", 0.5436, 0.8154, 0.7434], ["O", 0.3506, 0.9402, 0.9745], ["O", 0.4691, 0.0092, 0.7261], ["O", 0.8624, 0.8827, 0.8741], ["O", 0.6727, 0.0886, 0.5371], ["O", 0.7963, 0.5859, 0.9411], ["O", 0.377, 0.0682, 0.5507], ["O", 0.5383, 0.4796, 0.7709], ["O", 0.997, 0.4516, 0.8718], ["Zr", 0.9266, 0.1387, 0.7637], ["O", 0.8245, 0.1346, 0.696], ["O", 0.6453, 0.0643, 0.9747], ["O", 0.0388, 0.8775, 0.9777], ["O", 0.7417, 0.7962, 0.9743], ["O", 0.4982, 0.3839, 0.5534], ["O", 0.2049, 0.8754, 0.5581], ["Zr", 0.0386, 0.8626, 0.9035], ["O", 0.5382, 0.8467, 0.469], ["O", 0.6775, 0.893, 0.688], ["O", 0.8755, 0.9456, 0.7732], ["Zr", 0.3208, 0.1583, 0.7416], ["O", 0.832, 0.6417, 0.6555], ["O", 0.9901, 0.343, 0.65], ["Zr", 0.8331, 0.9675, 0.5467], ["Zr", 0.1382, 0.8123, 0.6233], ["O", 0.7899, 0.6392, 0.5022], ["O", 0.6049, 0.5377, 0.618], ["Zr", 0.4658, 0.4609, 0.7038], ["O", 0.4492, 0.6497, 0.9738], ["O", 0.9407, 0.0944, 0.5883], ["O", 0.4629, 0.1578, 0.4666], ["O", 0.5256, 0.6631, 0.6917], ["O", 0.0479, 0.3498, 0.4682], ["O", 0.6058, 0.5321, 0.4702], ["Zr", 0.6552, 0.7342, 0.6441], ["Zr", 0.7856, 0.4233, 0.6413], ["O", 0.4184, 0.6454, 0.55], ["Zr", 0.792, 0.7978, 0.8167], ["Zr", 0.17, 0.5312, 0.8888], ["O", 0.2747, 0.3957, 0.7326]]}, "structure_after_r2scan": {"lattice_angstrom": [[8.708, 4.354, 0.0], [-4.354, 8.708, 0.0], [0.0, 0.0, 29.416]], "sites_fractional": [["Si", 0.0289, 0.0106, 0.4533], ["Si", 0.3231, 0.107, 0.4396], ["Si", 0.1926, 0.3984, 0.4413], ["Si", 0.4756, 0.4911, 0.439], ["Si", 0.4061, 0.8013, 0.439], ["Si", 0.6871, 0.8929, 0.4433], ["Si", 0.6077, 0.2019, 0.4412], ["Si", 0.9001, 0.3009, 0.4431], ["Si", 0.7635, 0.5934, 0.4495], ["Si", 0.1272, 0.7025, 0.4453], ["C", 0.2525, 0.2515, 0.4055], ["C", 0.3577, 0.9527, 0.4045], ["C", 0.4469, 0.6474, 0.4043], ["C", 0.5473, 0.348, 0.405], ["C", 0.653, 0.0478, 0.407], ["C", 0.7431, 0.743, 0.4087], ["C", 0.8452, 0.4556, 0.4104], ["C", 0.9556, 0.1463, 0.4107], ["C", 0.0543, 0.8534, 0.4129], ["C", 0.1506, 0.5515, 0.406], ["Si", 0.1009, 0.1985, 0.3704], ["Si", 0.2008, 0.9019, 0.3707], ["Si", 0.2974, 0.5994, 0.3683], ["Si", 0.3996, 0.2998, 0.3682], ["Si", 0.5047, 0.0011, 0.3685], ["Si", 0.599, 0.6973, 0.369], ["Si", 0.6992, 0.4016, 0.37], ["Si", 0.8049, 0.0972, 0.3713], ["Si", 0.9006, 0.7993, 0.3733], ["Si", 0.9971, 0.5037, 0.3711], ["C", 0.15, 0.05, 0.333], ["C", 0.45, 0.15, 0.333], ["C", 0.35, 0.45, 0.333], ["C", 0.65, 0.55, 0.333], ["C", 0.55, 0.85, 0.333], ["C", 0.85, 0.95, 0.333], ["C", 0.75, 0.25, 0.333], ["C", 0.05, 0.35, 0.333], ["C", 0.95, 0.65, 0.333], ["C", 0.25, 0.75, 0.333], ["Si", 0.0, 0.0, 0.296], ["Si", 0.3, 0.1, 0.296], ["Si", 0.2, 0.4, 0.296], ["Si", 0.5, 0.5, 0.296], ["Si", 0.4, 0.8, 0.296], ["Si", 0.7, 0.9, 0.296], ["Si", 0.6, 0.2, 0.296], ["Si", 0.9, 0.3, 0.296], ["Si", 0.8, 0.6, 0.296], ["Si", 0.1, 0.7, 0.296], ["C", 0.25, 0.25, 0.259], ["C", 0.35, 0.95, 0.259], ["C", 0.45, 0.65, 0.259], ["C", 0.55, 0.35, 0.259], ["C", 0.65, 0.05, 0.259], ["C", 0.75, 0.75, 0.259], ["C", 0.85, 0.45, 0.259], ["C", 0.95, 0.15, 0.259], ["C", 0.05, 0.85, 0.259], ["C", 0.15, 0.55, 0.259], ["Si", 0.1, 0.2, 0.222], ["Si", 0.2, 0.9, 0.222], ["Si", 0.3, 0.6, 0.222], ["Si", 0.4, 0.3, 0.222], ["Si", 0.5, 1.0, 0.222], ["Si", 0.6, 0.7, 0.222], ["Si", 0.7, 0.4, 0.222], ["Si", 0.8, 0.1, 0.222], ["Si", 0.9, 0.8, 0.222], ["Si", 1.0, 0.5, 0.222], ["C", 0.15, 0.05, 0.185], ["C", 0.45, 0.15, 0.185], ["C", 0.35, 0.45, 0.185], ["C", 0.65, 0.55, 0.185], ["C", 0.55, 0.85, 0.185], ["C", 0.85, 0.95, 0.185], ["C", 0.75, 0.25, 0.185], ["C", 0.05, 0.35, 0.185], ["C", 0.95, 0.65, 0.185], ["C", 0.25, 0.75, 0.185], ["Si", 0.0, 0.0, 0.148], ["Si", 0.3, 0.1, 0.148], ["Si", 0.2, 0.4, 0.148], ["Si", 0.5, 0.5, 0.148], ["Si", 0.4, 0.8, 0.148], ["Si", 0.7, 0.9, 0.148], ["Si", 0.6, 0.2, 0.148], ["Si", 0.9, 0.3, 0.148], ["Si", 0.8, 0.6, 0.148], ["Si", 0.1, 0.7, 0.148], ["C", 0.25, 0.25, 0.111], ["C", 0.35, 0.95, 0.111], ["C", 0.45, 0.65, 0.111], ["C", 0.55, 0.35, 0.111], ["C", 0.65, 0.05, 0.111], ["C", 0.75, 0.75, 0.111], ["C", 0.85, 0.45, 0.111], ["C", 0.95, 0.15, 0.111], ["C", 0.05, 0.85, 0.111], ["C", 0.15, 0.55, 0.111], ["Si", 0.1004, 0.2018, 0.0739], ["Si", 0.2007, 0.8953, 0.0752], ["Si", 0.2976, 0.5952, 0.073], ["Si", 0.4006, 0.2986, 0.0745], ["Si", 0.4994, 0.0008, 0.0753], ["Si", 0.6003, 0.7013, 0.0737], ["Si", 0.7028, 0.4044, 0.0723], ["Si", 0.798, 0.1062, 0.0757], ["Si", 0.8983, 0.8001, 0.074], ["Si", 0.9991, 0.4993, 0.0701], ["C", 0.1538, 0.0461, 0.041], ["C", 0.4513, 0.1479, 0.0384], ["C", 0.3497, 0.444, 0.0369], ["C", 0.6524, 0.5563, 0.034], ["C", 0.5468, 0.8534, 0.0386], ["C", 0.8456, 0.9563, 0.0413], ["C", 0.7519, 0.2527, 0.0366], ["C", 0.05, 0.347, 0.0316], ["C", 0.9459, 0.6532, 0.0319], ["C", 0.2459, 0.7453, 0.0355], ["Si", 0.9981, 0.0062, 0.0094], ["Si", 0.3048, 0.0826, 0.0037], ["Si", 0.2159, 0.3681, 0.9967], ["Si", 0.4975, 0.5002, 0.001], ["Si", 0.4014, 0.795, 0.002], ["Si", 0.6927, 0.9232, 0.0045], ["Si", 0.5979, 0.2076, 0.002], ["Si", 0.8991, 0.2768, 0.9945], ["Si", 0.785, 0.6373, 0.9932], ["Si", 0.0933, 0.7174, 0.9966], ["O", 0.9673, 0.4872, 0.7311], ["O", 0.3542, 0.7812, 0.6304], ["Zr", 0.9602, 0.7114, 0.7129], ["O", 0.336, 0.4464, 0.4683], ["O", 0.536, 0.0031, 0.6197], ["O", 0.1487, 0.5811, 0.583], ["O", 0.0762, 0.1958, 0.8092], ["O", 0.1618, 0.0116, 0.8907], ["O", 0.1247, 0.6308, 0.6743], ["Zr", 0.6227, 0.0788, 0.6778], ["Zr", 0.6259, 0.5524, 0.549], ["Zr", 0.2287, 0.1482, 0.8456], ["O", 0.2207, 0.4605, 0.953], ["O", 0.8016, 0.5735, 0.8285], ["Zr", 0.3175, 0.4541, 0.5797], ["O", 0.65, 0.7692, 0.5749], ["O", 0.751, 0.2547, 0.4679], ["O", 0.7748, 0.6905, 0.7481], ["Zr", 0.0086, 0.0932, 0.6565], ["O", 0.1937, 0.0615, 0.4707], ["O", 0.1244, 0.7249, 0.8603], ["Zr", 0.7702, 0.4698, 0.7666], ["O", 0.5462, 0.3522, 0.976], ["O", 0.4792, 0.2274, 0.6976], ["Zr", 0.9722, 0.6006, 0.5486], ["O", 0.3317, 0.5858, 0.8393], ["O", 0.8279, 0.4662, 0.5712], ["O", 0.9456, 0.7795, 0.578], ["O", 0.6956, 0.4086, 0.7003], ["Zr", 0.1309, 0.4298, 0.6915], ["O", 0.2848, 0.338, 0.8706], ["O", 0.3953, 0.2208, 0.8012], ["O", 0.0005, 0.024, 0.5093], ["O", 0.225, 0.2775, 0.5614], ["O", 0.6106, 0.8235, 0.8075], ["O", 0.1085, 0.6756, 0.9434], ["Zr", 0.4257, 0.8447, 0.573], ["O", 0.8056, 0.2791, 0.7851], ["O", 0.046, 0.6424, 0.4872], ["O", 0.959, 0.1287, 0.976], ["O", 0.1835, 0.028, 0.6234], ["O", 0.2577, 0.2158, 0.975], ["Zr", 0.2396, 0.7756, 0.8021], ["O", 0.268, 0.9853, 0.7957], ["O", 0.3688, 0.7233, 0.7554], ["O", 0.8124, 0.9148, 0.4771], ["O", 0.8405, 0.3309, 0.9475], ["O", 0.0672, 0.7446, 0.7689], ["O", 0.3246, 0.435, 0.6464], ["Zr", 0.8041, 0.4507, 0.8914], ["Zr", 0.5463, 0.1665, 0.5726], ["O", 0.1207, 0.1501, 0.7159], ["O", 0.0105, 0.8774, 0.6708], ["Zr", 0.4487, 0.4148, 0.8303], ["O", 0.6112, 0.4011, 0.8688], ["O", 0.6733, 0.2323, 0.6256], ["Zr", 0.176, 0.0734, 0.5557], ["O", 0.2727, 0.757, 0.4678], ["Zr", 0.5525, 0.7986, 0.743], ["O", 0.3505, 0.9396, 0.976], ["O", 0.4798, 0.9931, 0.727], ["O", 0.8646, 0.8594, 0.8769], ["O", 0.6797, 0.0709, 0.538], ["O", 0.7994, 0.5823, 0.942], ["O", 0.3857, 0.0459, 0.549], ["O", 0.5499, 0.4693, 0.7702], ["O", 0.0044, 0.4435, 0.8754], ["Zr", 0.9334, 0.1365, 0.764], ["O", 0.8329, 0.1169, 0.6968], ["O", 0.6457, 0.0626, 0.9761], ["O", 0.0396, 0.8749, 0.9783], ["O", 0.7409, 0.7927, 0.9756], ["O", 0.5096, 0.3685, 0.5526], ["O", 0.2156, 0.8548, 0.5587], ["Zr", 0.0439, 0.8546, 0.9041], ["O", 0.5413, 0.8452, 0.4695], ["O", 0.6849, 0.8754, 0.6868], ["O", 0.8772, 0.9549, 0.7812], ["Zr", 0.3316, 0.1436, 0.7426], ["O", 0.8433, 0.6177, 0.6554], ["O", 0.9963, 0.3207, 0.6496], ["Zr", 0.8373, 0.9457, 0.5474], ["Zr", 0.1493, 0.7897, 0.6227], ["O", 0.7976, 0.6273, 0.5026], ["O", 0.6135, 0.5202, 0.6181], ["Zr", 0.4784, 0.4423, 0.7026], ["O", 0.4501, 0.6499, 0.9755], ["O", 0.9372, 0.0688, 0.5909], ["O", 0.4632, 0.157, 0.4673], ["O", 0.5389, 0.6444, 0.6923], ["O", 0.0482, 0.3502, 0.469], ["O", 0.6073, 0.5319, 0.4705], ["Zr", 0.6684, 0.7137, 0.6441], ["Zr", 0.7941, 0.401, 0.6401], ["O", 0.4297, 0.6297, 0.5512], ["Zr", 0.8045, 0.7876, 0.8163], ["Zr", 0.1784, 0.5244, 0.8892], ["O", 0.2888, 0.3792, 0.7329]]}, "definitions": "The barrier for holes is the channel's valence edge less the insulator's, and that for electrons is the insulator's conduction edge less the channel's. By our own rule, the glass's valence edge passes over one filled level for every 20 anions, which in oxides usually puts it 0.2 to 0.7 eV under the highest, and with nitrogen can put it further. Its conduction edge passes over up to as many empty levels that are spread over fewer than ten atoms.", "run_times": ["r²SCAN and HSE06 on the channel's crystal in our DFT code (8 atoms): 9 s on 16 vCPUs (AMD EPYC).", "melt, quench and vibrations of the glass with PET-MAD, 6 runs (99 atoms): 888 to 1,535 s each on 4 vCPUs (AMD EPYC, Intel Xeon).", "r²SCAN relaxation of the glass in our DFT code, 6 runs (99 atoms): 70 to 394 s each on 16 vCPUs (AMD EPYC, Intel Xeon).", "levels of the glass in our DFT code, once with HSE06 and twice with dielectric-dependent PBE0, 6 runs (99 atoms): 195 to 486 s each on 16 vCPUs (AMD EPYC, Intel Xeon).", "melt and quench of the insulator on the channel with PET-MAD, 10 runs (228 atoms): 1,107 to 1,893 s each on 16 vCPUs (AMD EPYC).", "r²SCAN relaxation of the stack in our DFT code, 10 runs (228 atoms): 96 to 361 s each on 16 vCPUs (AMD EPYC, Intel Xeon)."]}